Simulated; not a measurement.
{"formula": "Ca3Ni2PdPt6", "space_group": "R-3m", "property": "Bader charges", "method": {"name": "r²SCAN, with Bader's analysis of the density", "program": "our DFT code", "known_error": "In our tests on over 100 crystals, our DFT code's and VASP's mean charges of an element differed by 0.01 e in the median, and by about 0.3 e at most, in perchlorates, where our DFT code's match a calculation with all the electrons."}, "notes": ["Sites are numbered by element in the order of the structure's list, and are given only where an element's atoms differ by 0.05 e or more.", "A Bader charge is not an oxidation state: in a salt it's usually smaller, and in an alloy it also counts how the atoms share the space.", "Our own script averages the atoms' charges, and gives any maximum of the density on a bond between two like atoms of a non-metal or metalloid to those atoms.", "Electrons between the atoms, as in an electride, count as an atom's unless the density has a maximum there.", "The values leave out spin–orbit coupling.", "The remaining notes are on the crystal's structure and ground state.", "r²SCAN can give a metal moments that are too large, or that the real one lacks, and can choose the wrong order."], "values": {"mean_charges_e": {"Ca": 1.44, "Ni": 0.21, "Pd": -0.43, "Pt": -0.72}, "charges_of_unlike_sites_e": {"Ca1": 1.47, "Ca2": 1.42}, "mean_basin_volumes_Å3": {"Ca": 13.0, "Ni": 12.2, "Pd": 19.4, "Pt": 21.3}}, "structure": {"cell": {"a": 5.357, "c": 25.433}, "sites": [["Ca", "3a", 0, 0, 0], ["Ca", "6c", 0, 0, 0.1399], ["Ni", "6c", 0, 0, 0.3329], ["Pd", "3b", 0, 0, 0.5], ["Pt", "18h", 0.1657, 0.8343, 0.2543]], "relaxed_in": "r²SCAN", "starting_structure": "a calculated one from the Open Quantum Materials Database"}, "ground_state": {"method": "r²SCAN", "program": "our DFT code", "energy_above_hull_meV_per_atom": 30, "magnetic_order": "antiferromagnetic"}, "run_times": {"this_property": ["Our DFT code, r²SCAN single point with Bader charges (24 atoms, 256 k-points, spin-polarised): 69 s on 16 vCPUs (AMD EPYC)."]}}